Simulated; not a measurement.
{"formula": "InAlP2", "space_group": "P-4m2", "property": "lattice thermal conductivity", "of": {"temperature_K": 600}, "method": {"name": "the phonons' Boltzmann equation with three-phonon, four-phonon and isotope scattering, and wave-like tunnelling between branches, on forces from r²SCAN", "program": "The DFT code, phono3py 4.13 and FourPhonon 1.3, with our own scripts for the force constants", "known_error": "In our test of r²SCAN near 300 K on 44 crystals that are bonded in three dimensions, it lay typically 13% above single crystals' measured values and 50% above polycrystals', and one in ten was off by a factor of 2."}, "notes": ["In and Al are ordered here on sites with like surroundings, over which a real sample may mix them at random. The conductivity is the ordered model's. Scattering by disorder is left out, so the disordered alloy's may be several times lower, above all where it mixes unlike masses.", "The conductivity is a mean over directions, for the perfect lattice as it is at 0 K, whether or not that survives to this temperature.", "The force constants were fitted to the forces in 128 randomly displaced supercells, with Born charges found by perturbation theory with r²SCAN.", "The strongest bonds set the cubic forces' share, which says little of a loosely held atom.", "The carriers' medians are weighted by the heat that each mode carries, and that of the free path needn't be the product of the other two. These medians follow whichever modes still carry the heat, so more scattering can raise them.", "Branches are counted from the lowest at each wavevector.", "The phonons' mesh has 3,757 wavevectors, and a listed mode's share of the heat is that of all its equivalent wavevectors together. The modes nearest Γ also stand for the longer waves that the mesh misses, so their shares, and those of the lowest frequencies, depend on the mesh.", "Tunnelling between branches is in the conductivity, and is left out of the shares of the heat and of the medians. Tunnelling isn't calculated again for any figure in grains, with one isotope or without four-phonon scattering.", "The grains' walls are taken to scatter every phonon.", "Wavevectors q are in the reciprocal axes of the conventional cell.", "The remaining notes are on the crystal's structure and ground state.", "The gap in r²SCAN is typically 20 to 30% too narrow, by our tests."], "caution": "The crystal's structure or ground state is in some doubt; see the notes after the results.", "structure": {"cell": {"a": 4.017, "c": 5.693}, "sites": [["In", "1a", 0, 0, 0], ["Al", "1c", 0.5, 0.5, 0.5], ["P", "2g", 0, 0.5, 0.2725]], "relaxed_in": "r²SCAN", "starting_structure": "a calculated one, made by putting other elements into a structure from the Materials Project or the Crystallography Open Database and relaxing it with the learned potential PET-OMat"}, "values": {"conductivity_W_per_m_K": 16, "conductivity_by_axis_W_per_m_K": {"a": 18, "b": 18, "c": 12}, "isotopically_pure_conductivity_W_per_m_K": 16, "conductivity_in_100_nm_grains_W_per_m_K": 8.0, "lattice_thermal_diffusivity_mm2_per_s": 9.2, "isochoric_heat_capacity_MJ_per_m3_K": 1.74, "heat_carriers": {"median_free_path_nm": 120, "median_speed_km_per_s": 3.1, "median_lifetime_ps": 36, "percent_of_heat_capacity_that_carries_half_the_heat": 1.2}, "frequency_below_which_heat_is_carried_cm-1": {"50%": 56, "90%": 156}, "percent_of_heat_by_frequency_cm-1": {"0 to 20": 10, "20 to 40": 22, "40 to 60": 22, "60 to 80": 15, "80 to 100": 7, "100 to 120": 4, "120 to 140": 7, "140 to 160": 5, "160 to 180": 3, "180 to 200": 2, "over 200": 4}, "percent_of_heat_by_branch": {"1": 31, "2": 25, "3": 21, "4": 13, "5": 9, "6": 1, "7 to 12": 1}, "modes_that_carry_the_most_heat": [{"branch": 1, "at": "q = (1/17, 0, 0)", "equivalent_wavevectors": 4, "frequency_cm-1": 13, "speed_km_per_s": 2.7, "lifetime_ps": 840, "percent_of_heat": 3.6}, {"branch": 3, "at": "q = (1/17, 0, 1/13)", "equivalent_wavevectors": 8, "frequency_cm-1": 42, "speed_km_per_s": 6.0, "lifetime_ps": 82, "percent_of_heat": 3.0}, {"branch": 1, "at": "q = (1/17, 0, 1/13)", "equivalent_wavevectors": 8, "frequency_cm-1": 19, "speed_km_per_s": 2.8, "lifetime_ps": 340, "percent_of_heat": 2.6}, {"branch": 3, "at": "q = (1/17, 0, 0)", "equivalent_wavevectors": 4, "frequency_cm-1": 30, "speed_km_per_s": 5.9, "lifetime_ps": 110, "percent_of_heat": 2.4}, {"branch": 3, "at": "q = (0, 0, 1/13)", "equivalent_wavevectors": 2, "frequency_cm-1": 25, "speed_km_per_s": 5.5, "lifetime_ps": 230, "percent_of_heat": 1.9}, {"branch": 2, "at": "q = (1/17, 0, 1/13)", "equivalent_wavevectors": 8, "frequency_cm-1": 21, "speed_km_per_s": 3.1, "lifetime_ps": 190, "percent_of_heat": 1.8}, {"branch": 1, "at": "q = (1/17, 1/17, 1/13)", "equivalent_wavevectors": 8, "frequency_cm-1": 23, "speed_km_per_s": 3.0, "lifetime_ps": 210, "percent_of_heat": 1.7}, {"branch": 3, "at": "q = (1/17, 1/17, 1/13)", "equivalent_wavevectors": 8, "frequency_cm-1": 48, "speed_km_per_s": 5.4, "lifetime_ps": 64, "percent_of_heat": 1.6}], "heat_capacity_weighted_anharmonic_linewidth_percent_of_frequency": 1.3, "cubic_forces_at_classical_thermal_displacements_percent_of_harmonic": 22, "four_phonon_percent_of_heat_carrying_phonons_scattering": 14, "tunnelling_percent_of_conductivity": 1}, "ground_state": {"method": "r²SCAN", "program": "dft", "energy_above_hull_meV_per_atom": 14, "magnetic_order": "none"}, "notes_on_the_results": {"notes": ["The conductivity would be 19% higher without four-phonon scattering, and 3% lower in the relaxation-time approximation.", "Our own correction for the longest sound waves, which phono3py's mesh samples poorly, gives 10% of the conductivity.", "A separate calculation of its harmonic spectrum, by frozen waves, found no imaginary mode at its own wavevectors.", "The remaining notes are on the crystal's structure and ground state.", "Another structure of this formula, one from Alexandria in space group I-42d, lies 14 meV per atom below the crystal."]}, "run_times": {"this_property": ["Drawing of randomly displaced supercells: 1 s on 4 vCPUs (AMD EPYC).", "r²SCAN single point, 116 runs: from 4 s (16 atoms, 18 k-points) to 16 s (28 atoms, 12 k-points) on 4 vCPUs, summing to 18 min.", "r²SCAN single point, 16 runs: from 5 s (32 atoms, 12 k-points) to 14 s (32 atoms, 3×3×3 k-mesh) on 16 vCPUs (AMD EPYC), summing to 2.2 min.", "r²SCAN DFPT permittivity and Born charges with their ground state (4 atoms, 150 k-points, 700-point k-mesh for the density and further k-points of its own for the field's response): 20 s on 4 vCPUs (AMD EPYC).", "phono3py and FourPhonon, phonon Boltzmann transport with three-phonon scattering and randomly sampled four-phonon processes, after a fit of force constants to given forces (4 atoms, 3,757 three-phonon q-points): 2.6 min on 16 vCPUs (Intel Xeon).", "Together these used 2.5 vCPU-hours."]}}